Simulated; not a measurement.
{"film": "amorphous InGaZnO₄", "defect": "two H in an oxygen vacancy", "method": "Plane-wave PAW DFT in VASP 6.6.1, with the potentials In_d, Ga_d_GW, Zn, O and H, at 450 eV, in a periodic amorphous cell of about 72 metal atoms, made self-consistent at the one k-point (¼, ¼, ¼). Each run begins with a rough one in PBEsol, which in a charged cell gives a BRMIX warning, as it starts from neutral atoms. Every run is a single point at a structure that r²SCAN relaxed in our DFT code, in a cell that a learned potential had quenched. A defect's structure is a minimum from a search about one site. It needn't be the lowest there, nor its charge the stable one. The cell has one defect for about 100 O, and a uniform background cancels any charge. Its O are matched to the perfect film's by the least movement, which also names any vacant site, and a distance from the defect is from the nearest of that site and its H. r²SCAN and LAK are meta-GGAs, and HSE06 is a screened hybrid. A quadrupole coupling, as NMR sees it, is C_Q = eQV_zz/h, where V_zz is the largest principal value in size of the electric field gradient at the nucleus, with the atoms at rest and no spin. η is that tensor's asymmetry, from 0 to 1, and near 1 the sign of C_Q means little. Q is 2.85783 for ²H, −25.58 for ¹⁷O, 772 for ¹¹⁵In, 107 for ⁷¹Ga and 122 for ⁶⁷Zn, in mb (Pyykkö, Mol. Phys. 116, 1328, 2018), the last good to 8%. The cores are frozen, so their polarisation is left out. The atoms described are any H, any hydroxyl's O, the nearest metal to any H on metal and, where electrons are trapped, the nearby metal or pair of metals whose spheres gain most s electrons in r²SCAN. Beside an H, those must also match the metals that hold the electrons in our DFT code. If that leaves no O or no metal, the most changed one is added, which is that within 4 Å whose 1s level the defect moves most, up or down. In, Ga and Zn count as bonded to O within 2.65, 2.35 and 2.5 Å, and to H within 2.45, 2.2 and 2.25, and H to O within 1.3.", "film's_making": "The film is modelled by 8 cubic, periodic and stoichiometric cells of 168 atoms, with no surface and no hydrogen of their own. A learned potential cooled each from a melt, at 10 K/ps from 1,900 to 700 K, at no pressure. r²SCAN relaxed the cells to zero pressure, though a cube keeps a shear stress of about 1 GPa, and aged them: it put a vacancy (neutral, and +2) or a proton at each O, or a hydride beside each metal atom, relaxed, undid that and relaxed again, and kept any form that was over 0.04 eV lower with no O–O or metal–metal bond. A wider search can still find lower ones. A sputtered or ALD film isn't made so, and its structure may differ.", "known_errors": "Against PySCF's r²SCAN with all electrons in 11 small molecules, the gradients at In, Ga and Zn were on average 10 to 12% too small with the usual potentials, and 2 to 4% with semicore ones, which free the next s and p shells. With either they were about 4% too small at O, and 3% too large at H. In four cells of amorphous InGaZnO₄, semicore potentials raised In's by 10%, Ga's by 9% and Zn's by 4%. No value here is corrected for that. In five defects' cells with the usual potentials, a cutoff of 600 eV or four k-points moved an element's in r²SCAN by under 1% on average. No larger cell was tried, and no second code has repeated a film.", "lab_check": "Against seven measured couplings of Zn, Ga and O in crystalline oxides and hydroxides, r²SCAN's median miss was 20%, which misses our bar of 15%, LAK's 20% and HSE06's 18%. r²SCAN's were 20 to 26% too small at three Ga, 43% at the one Zn, and up to 17% too large at three O. With semicore potentials, which we tried afterwards, its median miss was 18%. We found none at In or H, or in a film.", "series": "Quadrupole couplings: pairs of H in oxygen vacancies in amorphous InGaZnO₄", "cell": {"name": "cell 6, site 132", "atoms_with_no_defect": "In24 Ga24 Zn24 O96", "side_Å": 12.75, "film's_density_g/cm³": 5.84}, "charge": "+2", "hydrogen_is": "one H on metal and a hydroxyl", "metals_about_the_vacant_site_in_the_perfect_film": "GaZn3", "atoms_within_4_Å_of_the_defect_or_described_below,_by_their_numbers_in_this_cell,_xyz_in_Å": "the vacant site: 0.22 0.01 0.10; H 167: 0.00 0.00 0.00; H 168: 1.09 1.07 1.90; O 86: 1.96 1.37 2.23; Zn 71: -1.39 -0.91 -0.07; Zn 63: 0.18 0.61 -1.60; O 112: -0.86 1.11 2.59; Zn 48: 1.43 2.90 3.45; Zn 54: 2.11 -0.33 3.81; Ga 34: 3.55 1.19 1.11; Zn 55: 1.88 -1.84 1.04; O 98: 0.93 -1.47 2.66; Ga 45: -1.12 2.53 1.36; O 150: 0.23 3.26 0.40; O 132: 0.12 -0.91 -2.77; O 117: -1.34 1.77 -2.12; O 75: -2.49 1.74 0.41; O 134: -1.25 -2.69 -0.97; O 137: 3.50 -0.66 0.82; O 81: 1.42 2.08 -2.03; O 93: 1.68 -2.80 -0.67; O 125: -3.00 -0.50 -1.17; O 72: -2.51 -1.57 1.42; In 19: -1.16 -1.11 2.95; O 158: 1.05 0.35 5.21; O 114: -0.20 2.96 4.50; Ga 41: -2.95 1.35 -1.31; O 76: 3.54 1.98 -0.54; Ga 27: -1.46 1.58 4.37; O 164: 4.53 2.24 2.28; O 121: 4.04 -0.33 3.74; Zn 70: 3.09 0.94 -2.14; O 165: 2.80 2.66 4.93; O 83: 2.01 4.70 2.89; In 22: -1.92 -1.75 -2.88; In 20: 1.85 -2.00 -2.81", "nuclei": [{"nucleus": "²H of atom 167", "is": "an H on metal", "neighbours_(and_how_many_O_each_metal_has)": "Zn at 1.66 Å (3 O), Zn at 1.72 Å (3 O); nearest O at 2.91 and 2.95 Å", "C_Q_MHz": {"r²SCAN": -0.041, "LAK": -0.042, "HSE06": -0.043}, "η": {"r²SCAN": 0.96, "LAK": 0.95, "HSE06": 0.95}}, {"nucleus": "²H of atom 168", "is": "a hydroxyl's H", "neighbours_(and_how_many_O_each_metal_has)": "nearest O at 0.974 and 2.07 Å; its O has Ga at 1.96 Å (4 O), Zn at 2.03 Å (4 O), Zn at 2.32 Å (4 O)", "C_Q_MHz": {"r²SCAN": 0.272, "LAK": 0.272, "HSE06": 0.274}, "η": {"r²SCAN": 0.04, "LAK": 0.04, "HSE06": 0.04}}, {"nucleus": "¹⁷O of atom 86", "is": "a hydroxyl's O", "neighbours_(and_how_many_O_each_metal_has)": "Ga at 1.96 Å (4 O), Zn at 2.03 Å (4 O), Zn at 2.32 Å (4 O); H at 0.974 Å", "from_the_defect_Å": 0.97, "in_the_perfect_film": "Ga at 1.87 Å (4 O), Zn at 1.96 Å (4 O), Zn at 2.14 Å (4 O), Ga at 2.24 Å (5 O)", "moved_from_there_Å": 0.19, "in_the_perfect_film_in_r²SCAN": {"C_Q_MHz": -2.93, "η": 0.28}, "C_Q_MHz": {"r²SCAN": -5.33, "LAK": -5.58, "HSE06": -5.41}, "η": {"r²SCAN": 0.92, "LAK": 0.84, "HSE06": 0.92}}, {"nucleus": "⁶⁷Zn of atom 71", "is": "the nearest metal to an H on metal", "neighbours": "O at 1.98, 2.00 and 2.00 Å; H at 1.66 Å; nearest metal Zn at 2.66 Å", "from_the_defect_Å": 1.66, "in_the_perfect_film": "O at 1.94, 1.99, 1.99 and 1.99 Å; nearest metal Zn at 2.93 Å", "moved_from_there_Å": 0.12, "in_the_perfect_film_in_r²SCAN": {"C_Q_MHz": -13.8, "η": 0.31}, "C_Q_MHz": {"r²SCAN": -12.5, "LAK": -13.0, "HSE06": -13.6}, "η": {"r²SCAN": 0.52, "LAK": 0.5, "HSE06": 0.45}}], "other_atoms_within_4_Å": {"columns": "the atom (and its neighbours), its distance from the defect in Å, C_Q in MHz in the perfect film in r²SCAN, the same here in r²SCAN, LAK and HSE06, and η here in r²SCAN", "rows": ["Zn 63 (3 O and 1 H, was 4 O) 1.72 -18.0 -16.0 -16.0 -16.3 0.74", "O 112 (InGa2) 2.07 5.72 5.23 5.00 5.41 0.82", "Zn 48 (4 O) 2.42 19.5 14.4 14.6 14.5 0.78", "Zn 54 (4 O) 2.58 20.3 36.0 37.0 36.9 0.44", "Ga 34 (4 O) 2.58 16.5 22.5 22.8 23.3 0.43", "Zn 55 (4 O) 2.65 -14.6 -22.5 -22.9 -23.6 0.78", "O 98 (InZn3) 2.66 -1.27 1.81 1.73 1.87 0.91", "Ga 45 (4 O, was 5 O) 2.70 -21.9 -19.2 -19.3 -20.0 0.67", "O 150 (In2Ga, was In2Ga2) 2.79 -3.30 4.00 3.77 4.16 0.77", "O 132 (In2Zn) 2.91 5.69 5.82 5.47 5.99 0.32", "O 117 (In2GaZn) 3.07 1.40 -1.38 -1.31 -1.45 0.64", "O 75 (Ga2Zn) 3.07 4.79 4.51 4.21 4.70 0.95", "O 134 (In2GaZn) 3.12 -3.03 -2.93 -2.80 -3.06 0.55", "O 137 (InGaZn2) 3.15 2.22 1.97 1.87 2.10 0.96", "O 81 (InGaZn3) 3.21 -2.76 -2.82 -2.73 -2.87 0.81", "O 93 (In2GaZn) 3.26 1.91 2.26 2.18 2.27 0.79", "O 125 (In2GaZn) 3.26 2.77 2.78 2.63 2.90 0.39", "O 72 (In3Zn) 3.28 -2.98 -3.42 -3.20 -3.62 0.32", "In 19 (5 O) 3.31 -109 98 95 101 0.90", "O 158 (GaZn2) 3.39 3.85 3.68 3.42 3.86 0.49", "O 114 (GaZn2) 3.47 -3.24 -3.21 -3.00 -3.35 0.86", "Ga 41 (4 O) 3.50 12.6 -11.4 -11.4 -11.8 0.74", "O 76 (Ga2Zn) 3.57 3.73 3.75 3.51 3.91 0.67", "Ga 27 (5 O) 3.59 21.8 22.8 23.0 23.5 0.33", "O 164 (InGa2Zn) 3.65 2.77 3.11 2.99 3.18 0.29", "O 121 (InZn3) 3.75 2.99 2.75 2.59 2.82 0.25", "Zn 70 (4 O) 3.76 28.9 29.1 29.5 29.6 0.52", "O 165 (InGaZn2) 3.83 3.64 3.66 3.42 3.85 0.22", "O 83 (In2Zn2) 3.88 -1.83 -1.70 -1.56 -1.81 0.81", "In 22 (6 O) 3.88 -153 158 156 168 0.97", "In 20 (5 O) 3.89 229 250 249 265 0.30"]}, "run_times": ["r²SCAN ground state, with core levels and field gradients, in VASP, 2 runs (168 to 169 atoms): 497 to 807 s each on 16 vCPUs (AMD EPYC, Intel Xeon).", "LAK ground state, with core levels and field gradients, in VASP (169 atoms): 829 s on 16 vCPUs (AMD EPYC).", "HSE06 ground state, with core levels and field gradients, in VASP (169 atoms): 2,615 s on 16 vCPUs (Intel Xeon)."]}